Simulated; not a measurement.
{"formula": "BaNi8P4", "space_group": "I4/m", "property": "electric field gradients and quadrupole couplings", "method": {"name": "r²SCAN", "program": "our DFT code", "known_error": "In our tests on 74 crystals, 83 quadrupole couplings of various elements lay typically 10% from the measured ones, and within 25% four times in five, though small ones can be far off."}, "notes": ["The gradients are for atoms at rest. Vzz is the tensor's principal value of largest size. A coupling is the size of eQVzz/h, for the isotope's tabulated quadrupole moment Q (Stone, IAEA, INDC(NDS)-0833, 2021). A site's number counts its element's sites in the structure's order."], "caution": "Some of these results are doubtful; see the notes after them.", "values": {"sites": {"Ba": {"Vzz_1e21_V_per_m2": 12.9, "asymmetry": 0.0, "Vzz_axis": "along c (towards a neighbouring Ba)", "isotope": "137Ba", "quadrupole_coupling_size_MHz": 73.4, "highest_NQR_line_MHz": 36.7}, "Ni1": {"Vzz_1e21_V_per_m2": -3.07, "asymmetry": 0.04, "isotope": "61Ni", "quadrupole_coupling_size_MHz": 12.0, "highest_NQR_line_MHz": 6.01}, "Ni2": {"Vzz_1e21_V_per_m2": 1.82, "asymmetry": 0.72, "isotope": "61Ni", "quadrupole_coupling_size_MHz": 7.13, "highest_NQR_line_MHz": 3.86}, "P": {"Vzz_1e21_V_per_m2": -2.46, "asymmetry": 0.38}}}, "structure": {"cell": {"a": 9.838, "c": 3.619}, "sites": [["Ba", "2a", 0, 0, 0], ["Ni", "8h", 0.0126, 0.3672, 0], ["Ni", "8h", 0.2357, 0.6562, 0], ["P", "8h", 0.2277, 0.4212, 0]], "relaxed_in": "r²SCAN", "starting_structure": "a calculated one from the Open Quantum Materials Database"}, "ground_state": {"method": "r²SCAN", "program": "our DFT code", "energy_above_hull_meV_per_atom": 5, "magnetic_order": "none"}, "notes_on_the_results": {"notes": ["The gradient at Ni1 and Ni2 is less sure than the known error says. In our repeats of gradients over 0.3 × 10²¹ V/m² that passed our other checks, our DFT code's and VASP's sizes differed by over a quarter at 17 of 48 sites of Ni and 12 of 44 of Ir, against 4% of all others.", "At Ni1, Ni2 and P, a coarser mesh of k-points may change the gradient by up to a quarter, or by 0.04 × 10²¹ V/m² where it is small."]}, "run_times": {"this_property": ["Our DFT code, r²SCAN single point with electric field gradients, 2 runs (13 atoms): 10 s (648 k-points) and 22 s (1,296 k-points) on 16 vCPUs (AMD EPYC)."]}}